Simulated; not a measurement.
{"formula": "Rb3Bi2SbTe6", "space_group": "C2/m", "property": "Bader charges", "method": {"name": "r²SCAN+rVV10, with Bader's analysis of the density", "program": "our DFT code", "known_error": "In our tests on over 100 crystals, our DFT code's and VASP's mean charges of an element differed by 0.01 e in the median, and by about 0.3 e at most, in perchlorates, where our DFT code's match a calculation with all the electrons."}, "notes": ["A Bader charge is not an oxidation state: in a salt it's usually smaller, and in an alloy it also counts how the atoms share the space.", "Our own script averages the atoms' charges, and gives any maximum of the density on a bond between two like atoms of a non-metal or metalloid to those atoms.", "The values leave out spin–orbit coupling.", "The remaining notes are on the crystal's structure and ground state.", "The ground state's two gaps alone don't show whether spin–orbit coupling has inverted the bands.", "Without spin–orbit coupling, the gap in r²SCAN+rVV10 of a compound of Pb, Bi or Po can be far wider than the real one, as it is in PbTe and Bi₂Te₃.", "With spin–orbit coupling a gap in r²SCAN+rVV10 is usually too narrow, unless the bands are inverted, so it needn't be nearer the real one than the gap without."], "structure": {"cell": {"a": 7.844, "b": 13.586, "c": 8.902, "beta": 107.08}, "sites": [["Rb", "2a", 0, 0, 0], ["Rb", "4g", 0, 0.3314, 0], ["Bi", "4h", 0, 0.1664, 0.5], ["Sb", "2d", 0, 0.5, 0.5], ["Te", "4i", 0.2407, 0, 0.7046], ["Te", "8j", 0.2317, 0.3361, 0.7037]], "relaxed_in": "r²SCAN+rVV10", "starting_structure": "a calculated one from the Alexandria database"}, "values": {"mean_charges_e": {"Rb": 0.77, "Bi": 0.89, "Sb": 0.74, "Te": -0.8}, "mean_basin_volumes_Å3": {"Rb": 30.2, "Bi": 26.8, "Sb": 25.6, "Te": 47.3}}, "ground_state": {"method": "r²SCAN+rVV10", "program": "our DFT code", "energy_above_hull_meV_per_atom": 1, "magnetic_order": "none"}, "run_times": {"this_property": ["Our DFT code, r²SCAN+rVV10 single point with Bader charges (12 atoms, 100 k-points): 21 s on 16 vCPUs (Intel Xeon)."]}}